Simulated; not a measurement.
{"formula": "GeO", "space_group": "I4/m", "property": "effective masses", "method": {"name": "r²SCAN+rVV10 without spin–orbit coupling or phonons, as the bare bands' conductivity masses, averaged over each edge's carriers at 300 K", "program": "The DFT code and BoltzTraP2 26.3.1", "known_error": "In our tests against HSE06 with spin–orbit coupling, r²SCAN's mean masses were 8% off for the electrons of 12 semiconductors and 13% off for the holes of nine, which were mostly too light."}, "notes": ["A carrier's mass is the harmonic mean over directions.", "The distance to the next band is the least at one k-point, among the states within 0.1 eV of the edge.", "Coordinates of k are in the reciprocal axes of the conventional cell.", "The remaining notes are on the crystal's structure and ground state.", "The gap in r²SCAN+rVV10 is typically 20 to 30% too narrow, by our tests."], "caution": "The crystal's structure or ground state is in some doubt; see the notes after the results.", "values": {"electron_mass_mₑ": 0.88, "electron_masses_by_direction_mₑ": {"in the ab plane": 2.9, "along c": 0.37}, "electron_density_of_states_mass_mₑ": 3.3, "effective_density_of_conduction_states_at_300_K_per_cm3": 1.5e+20, "conduction_bottom_at": "zone-boundary point k = (0.5, 0, 0.5)", "distance_to_the_next_conduction_band_eV": 0.51, "hole_mass_mₑ": 1.0, "hole_masses_by_direction_mₑ": {"in the ab plane": 0.99, "along c": 1.1}, "hole_density_of_states_mass_mₑ": 1.7, "effective_density_of_valence_states_at_300_K_per_cm3": 5.5e+19, "valence_top_at": "near k = (0, 0, 0.41)", "distance_to_the_next_valence_band_eV": 1.05}, "structure": {"cell": {"a": 9.623, "c": 2.933}, "sites": [["Ge", "8h", 0.0499, 0.2706, 0], ["O", "8h", 0.123, 0.6274, 0]], "relaxed_in": "r²SCAN+rVV10", "starting_structure": "a calculated one from the Alexandria database"}, "ground_state": {"method": "r²SCAN+rVV10", "program": "dft", "energy_above_hull_meV_per_atom": 242, "magnetic_order": "none"}, "notes_on_the_results": {"notes": ["The remaining notes are on the crystal's structure and ground state.", "Another structure of this formula, one built by analogy with a form of PbO, in space group Pca2_1, whose strongest bonds, judged by their lengths, form layers, lies 72 meV per atom below the crystal."]}, "run_times": {"this_property": ["r²SCAN+rVV10 single point with band energies, 2 runs (8 atoms, 81 k-points): 5 s (bands at 1 k-point) and 6 s (bands at 56 k-points) on 4 vCPUs (AMD EPYC).", "r²SCAN+rVV10 single point with band energies, 5 runs (8 atoms, 81 k-points): from 6 s (bands at 229 k-points) to 8 s (bands at 261 k-points) on 16 vCPUs (AMD EPYC), summing to 34 s.", "BoltzTraP2, band interpolation and Boltzmann transport (8 atoms, 2 bands, 653 irreducible k-points): 30 s on 4 vCPUs (AMD EPYC).", "Together these used 12 vCPU-minutes."]}}